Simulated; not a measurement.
{"formula": "KHSe3", "space_group": "P-1", "property": "electric field gradients and quadrupole couplings", "method": {"name": "r²SCAN+rVV10", "program": "dft", "known_error": "In our tests on 74 crystals, 83 quadrupole couplings of various elements lay typically 10% from the measured ones, and within 25% four times in five, though small ones can be far off."}, "notes": ["The gradients are for atoms at rest. Vzz is the tensor's principal value of largest size. A coupling is the size of eQVzz/h, for the isotope's tabulated quadrupole moment Q (Stone, IAEA, INDC(NDS)-0833, 2021). A site's number counts its element's sites in the structure's order.", "Our tests had no ²H.", "The remaining notes are on the crystal's structure and ground state.", "The gap in r²SCAN+rVV10 is typically 20 to 30% too narrow, by our tests."], "caution": "The crystal's structure or ground state is in some doubt; see the notes after the results.", "structure": {"cell": {"a": 6.426, "b": 6.313, "c": 6.686, "alpha": 89.27, "beta": 78.37, "gamma": 89.2}, "sites": [["K", "2i", 0.2089, 0.2053, -0.0148], ["H", "2i", 0.3069, 0.0327, 0.5287], ["Se", "2i", 0.1786, 0.8385, 0.5717], ["Se", "2i", 0.2846, 0.7037, 0.0915], ["Se", "2i", 0.4183, 0.6314, 0.7368]], "relaxed_in": "r²SCAN+rVV10", "starting_structure": "a calculated one from the Alexandria database"}, "values": {"sites": {"K": {"Vzz_1e21_V_per_m2": 1.64, "asymmetry": 0.29, "Vzz_axis": "towards a neighbouring H", "isotope": "39K", "quadrupole_coupling_size_MHz": 2.39, "highest_NQR_line_MHz": 1.21}, "H": {"Vzz_1e21_V_per_m2": 1.6, "asymmetry": 0.11, "isotope": "2H", "quadrupole_coupling_size_MHz": 0.11, "highest_NQR_line_MHz": 0.086}, "Se1": {"Vzz_1e21_V_per_m2": -48.4, "asymmetry": 0.44}, "Se2": {"Vzz_1e21_V_per_m2": 65.0, "asymmetry": 0.27}, "Se3": {"Vzz_1e21_V_per_m2": -64.6, "asymmetry": 0.51}}}, "ground_state": {"method": "r²SCAN+rVV10", "program": "dft", "energy_above_hull_meV_per_atom": 50, "magnetic_order": "none"}, "notes_on_the_results": {"notes": ["The remaining notes are on the crystal's structure and ground state.", "Started from a learned potential's guess instead, DFT relaxes the crystal into another form, with space group P-1 and 26.65 Å³ per atom, which is 5 meV per atom lower."]}, "run_times": {"this_property": ["r²SCAN+rVV10 single point with electric field gradients (10 atoms, 144 k-points): 14 s on 16 vCPUs (Intel Xeon)."]}}